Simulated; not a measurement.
{"formula": "HfZrNi2Cu2Al2", "space_group": "P-4m2", "property": "relaxed structure and formation energy", "method": {"name": "r²SCAN", "program": "dft", "known_error": "On alloys and other crystals with few anions or none in our tests, it missed measured formation enthalpies by 0.05 eV per atom and volumes by 1.5% on average. Its competing phases and elements may have used any of our builds. Put on one zero, their energies agreed within 0.13 meV per atom in nine of ten, but about one magnetic run in fifty ended in another state."}, "notes": ["A learned potential took the relaxation's first steps, and DFT finished it. No distortion of lower symmetry was looked for, except any that an order of spins or orbitals brings, so the crystal may be unstable against one.", "The values with spin–orbit coupling rest on a further run, with no atom moved. All the others leave it out.", "The hull is built from a list of measured and predicted phases of these elements, in the same method. Most of those were relaxed by a learned potential and then loosely by DFT, which in a few left the potential's cell as it was.", "In our tests the cohesive energies of 22 transition metals missed by 0.4 eV per atom on average, and a compound carries its elements' errors in proportion.", "The states at the Fermi level are averaged over about 0.1 eV.", "A label such as Al1 counts that element's sites, in the structure's order.", "The formation energy is relative to hcp Hf, ω-Zr (lower in r²SCAN than its usual form), ferromagnetic fcc Ni, fcc Cu and fcc Al.", "Our list of phases has no other structure of this formula, so none was compared."], "values": {"formation_energy_eV_per_atom": -0.515, "energy_above_hull_meV_per_atom": 18, "cohesive_energy_eV_per_atom": 5.06, "band_gap_eV": 0.0, "states_at_fermi_level_per_eV_per_atom": 0.39, "unenhanced_sommerfeld_coefficient_mJ_per_K2_per_mol_of_atoms": 0.91, "density_g_per_cm3": 8.24, "volume_Å3_per_atom": 14.31, "magnetic_order": "none", "formation_energy_with_spin_orbit_eV_per_atom": -0.515, "band_gap_with_spin_orbit_eV": 0.0, "states_at_fermi_level_with_spin_orbit_per_eV_per_atom": 0.39, "dimensions_of_bonding": 3, "is_polar": false, "nearest_neighbours_Å": {"Cu–Al": 2.63, "Hf–Cu": 2.63, "Hf–Ni": 2.64, "Ni–Al": 2.64, "Zr–Ni": 2.66}, "neighbours": {"Hf": "4 Cu at 2.63 Å, 4 Ni at 2.64 Å and 6 Al at 3.06 Å", "Zr": "4 Ni at 2.66 Å, 4 Cu at 2.67 Å and 6 Al at 3.06 Å", "Ni": "2 Hf at 2.64 Å, 4 Al (2 at 2.64 and 2 at 2.66 Å), 2 Zr at 2.66 Å and 6 Cu (1 at 3.01, 4 at 3.06 and 1 at 3.11 Å)", "Cu": "2 Hf at 2.63 Å, 4 Al (2 at 2.63 and 2 at 2.67 Å), 2 Zr at 2.67 Å and 6 Ni (1 at 3.01, 4 at 3.06 and 1 at 3.11 Å)", "Al1": "4 Cu at 2.63 Å, 4 Ni at 2.64 Å, 4 Hf at 3.06 Å and 2 Zr at 3.06 Å", "Al2": "4 Ni at 2.66 Å, 4 Cu at 2.67 Å, 4 Zr at 3.06 Å and 2 Hf at 3.06 Å"}, "lowest_mixture_of_other_formulas": [{"formula": "Ni2HfAl", "space_group": "P6_3/mmc", "share_of_atoms": 0.417, "formation_energy_eV_per_atom": -0.653, "structure_is_from": "Alexandria"}, {"formula": "Zr6Cu16Al7", "space_group": "Fm-3m", "share_of_atoms": 0.362, "formation_energy_eV_per_atom": -0.39, "structure_is_from": "the Materials Project"}, {"formula": "Zr3NiCu2Al3", "space_group": "P-62m", "share_of_atoms": 0.15, "formation_energy_eV_per_atom": -0.569, "structure_is_from": "OQMD"}, {"formula": "HfNiCu", "space_group": "Cmcm", "share_of_atoms": 0.037, "formation_energy_eV_per_atom": -0.376, "structure_is_by_analogy": true}, {"formula": "Hf2Ni3CuAl2", "space_group": "P3m1", "share_of_atoms": 0.033, "formation_energy_eV_per_atom": -0.591, "structure_is_from": "OQMD"}], "energy_above_that_mixture_meV_per_atom": 18}, "structure": {"cell": {"a": 4.324, "c": 6.124}, "sites": [["Hf", "1a", 0, 0, 0], ["Zr", "1c", 0.5, 0.5, 0.5], ["Ni", "2g", 0, 0.5, 0.2465], ["Cu", "2g", 0, 0.5, 0.7545], ["Al", "1b", 0.5, 0.5, 0], ["Al", "1d", 0, 0, 0.5]], "relaxed_in": "r²SCAN", "before_relaxation": {"source": "a calculated one from the Open Quantum Materials Database", "space_group": "P-4m2", "cell": {"a": 4.344, "c": 6.145}, "sites": [["Hf", "1a", 0, 0, 0], ["Zr", "1c", 0.5, 0.5, 0.5], ["Ni", "2g", 0, 0.5, 0.249], ["Cu", "2g", 0, 0.5, 0.751], ["Al", "1b", 0.5, 0.5, 0], ["Al", "1d", 0, 0, 0.5]]}}, "notes_on_the_results": {"notes": ["No lower state came from starting with parallel or opposed spins."]}, "run_times": {"relaxation_and_ground_state": ["The learned potential PET-OMat, first guess at the structure, which DFT may not use (8 atoms): 12 s on 4 vCPUs (AMD EPYC).", "r²SCAN single point, 11 runs: from 9 s (8 atoms, 256 k-points, light settings) to 44 s (16 atoms, 128 k-points, spin-polarised, light settings) on 4 vCPUs (AMD EPYC), summing to 4.3 min.", "r²SCAN relaxation (8 atoms, 360 k-points, 4 steps): 25 s on 4 vCPUs (AMD EPYC).", "r²SCAN relaxation (8 atoms, 768 k-points, 4 steps): 11 s on 16 vCPUs (AMD EPYC).", "r²SCAN single point with band energies (8 atoms, 392 k-points, bands at 186 k-points): 31 s on 4 vCPUs (AMD EPYC).", "r²SCAN single point with density of states (8 atoms, 245 k-points, 1,960-point k-mesh for the density of states): 21 s on 4 vCPUs (AMD EPYC).", "r²SCAN+SOC single point with density of states (8 atoms, 245 k-points, 1,960-point k-mesh for the density of states): 29 s on 16 vCPUs (AMD EPYC).", "Together these used 34 vCPU-minutes."]}}